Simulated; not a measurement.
{"formula": "BiMnO3", "space_group": "P2_1/c", "property": "Bader charges", "method": {"name": "r²SCAN+U (U = 1.7 eV on Mn), with Bader's analysis of the density", "program": "our DFT code", "known_error": "In our tests on over 100 crystals, our DFT code's and VASP's mean charges of an element differed by 0.01 e in the median, and by about 0.3 e at most, in perchlorates, where our DFT code's match a calculation with all the electrons."}, "notes": ["A Bader charge is not an oxidation state: in a salt it's usually smaller, and in an alloy it also counts how the atoms share the space.", "Our own script averages the atoms' charges, and gives any maximum of the density on a bond between two like atoms of a non-metal or metalloid to those atoms.", "The values leave out spin–orbit coupling.", "The remaining notes are on the crystal's structure and ground state.", "In our tests on oxides, the gap in r²SCAN with a U missed measured ones by 0.5 eV on average, and was about as often too wide as too narrow.", "r²SCAN+U can choose the wrong magnetic order, or give one to a crystal that really has none."], "caution": "The crystal's structure or ground state is in some doubt; see the notes after the results.", "values": {"mean_charges_e": {"Bi": 1.94, "Mn": 1.81, "O": -1.25}, "mean_basin_volumes_Å3": {"Bi": 17.6, "Mn": 7.9, "O": 12.1}}, "structure": {"cell": {"a": 9.684, "b": 5.521, "c": 9.898, "beta": 111.13}, "sites": [["Bi", "4e", 0.1133, 0.0328, 0.3755], ["Bi", "4e", 0.3775, 0.0247, 0.1412], ["Mn", "2a", 0, 0, 0], ["Mn", "2d", 0.5, 0, 0.5], ["Mn", "4e", 0.253, 0.0218, 0.7416], ["O", "4e", 0.1016, 0.6706, 0.106], ["O", "4e", 0.1315, 0.0663, 0.8915], ["O", "4e", 0.1426, 0.1766, 0.1617], ["O", "4e", 0.3369, 0.0584, 0.5608], ["O", "4e", 0.39, 0.7367, 0.3289], ["O", "4e", 0.4173, 0.2452, 0.3404]], "relaxed_in": "r²SCAN+U (U = 1.7 eV on Mn)", "starting_structure": "a calculated one from the Materials Project"}, "ground_state": {"method": "r²SCAN+U", "program": "our DFT code", "energy_above_hull_meV_per_atom": 22, "magnetic_order": "ferromagnetic"}, "notes_on_the_results": {"notes": ["The remaining notes are on the crystal's structure and ground state.", "The ground state's band edges weren't searched for again with spin–orbit coupling, so its gap with that may be too wide."]}, "run_times": {"this_property": ["Our DFT code, r²SCAN+U single point with Bader charges (40 atoms, 96 k-points, spin-polarised): 2.2 min on 16 vCPUs (AMD EPYC)."]}}